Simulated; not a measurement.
{"formula": "SiO2", "space_group": "C2/c", "property": "effective masses", "method": {"name": "r²SCAN without spin–orbit coupling or phonons, as the bare bands' conductivity masses, averaged over each edge's carriers at 300 K", "program": "The DFT code and BoltzTraP2 26.3.1", "known_error": "We have no test on bands as narrow as its holes', whose masses depend strongly on the functional, and whose real carriers often hop as small polarons, while in our tests the electrons' masses of 12 semiconductors were 8% off HSE06's."}, "notes": ["A carrier's mass is the harmonic mean over directions.", "The distance to the next band is the least at one k-point, among the states within 0.1 eV of the edge.", "Coordinates of k are in the reciprocal axes of the conventional cell.", "The remaining notes are on the crystal's structure and ground state.", "A real form can lie above another if it is made at high pressure or temperature. DFT can also misrank two forms, as r²SCAN puts rutile above anatase, and hcp Co above bcc.", "The gap in r²SCAN is typically 20 to 30% too narrow, by our tests."], "caution": "The crystal's structure or ground state is in some doubt; see the notes after the results.", "values": {"electron_mass_mₑ": 0.58, "electron_masses_by_direction_mₑ": {"along b": 0.56, "at 16° from a": 0.57, "at 16° from the normal to the ab plane": 0.59}, "electron_density_of_states_mass_mₑ": 0.57, "effective_density_of_conduction_states_at_300_K_per_cm3": 1.1e+19, "conduction_bottom_at": "Γ", "distance_to_the_next_conduction_band_eV": 0.32, "hole_mass_mₑ": 3.0, "hole_masses_by_direction_mₑ": {"along a": 1.7, "along b": 2.6, "normal to the ab plane": 44}, "hole_density_of_states_mass_mₑ": 3.8, "effective_density_of_valence_states_at_300_K_per_cm3": 1.9e+20, "valence_top_at": "zone-boundary point k = (1, 0, 0)", "distance_to_the_next_valence_band_eV": 0.0}, "measured": ["Measured on SiO2 (amorphous): electron mass 0.5 m_e (film, tunnelling effective mass, thermally grown thin oxide, Fowler-Nordheim tunnelling)."], "structure": {"cell": {"a": 13.871, "b": 4.958, "c": 17.311, "beta": 106.3}, "sites": [["Si", "8f", 0.0203, 0.086, 0.0922], ["Si", "8f", 0.0572, 0.4323, 0.8391], ["Si", "8f", 0.2407, 0.2089, 0.1956], ["O", "4a", 0, 0, 0], ["O", "4e", 0, 0.4567, 0.25], ["O", "8f", 0.0005, 0.1658, 0.6446], ["O", "8f", 0.0537, 0.3337, 0.4031], ["O", "8f", 0.1351, 0.1811, 0.1277], ["O", "8f", 0.1724, 0.3631, 0.846], ["O", "8f", 0.2456, 0.0155, 0.2717]], "relaxed_in": "r²SCAN", "starting_structure": "a measured one from the Crystallography Open Database"}, "ground_state": {"method": "r²SCAN", "program": "dft", "energy_above_hull_meV_per_atom": 12, "magnetic_order": "none"}, "notes_on_the_results": {"notes": ["The remaining notes are on the crystal's structure and ground state.", "The crystal's relaxation began in space group P2_1/c with 72 atoms in the primitive cell, and ended within 0.03 Å of the higher symmetry of space group C2/c.", "The crystal lies 12 meV per atom above another structure of this formula, a measured one (COD 9005017) in space group P3_221."]}, "run_times": {"this_property": ["r²SCAN single point with band energies, 6 runs (36 atoms, 25 k-points): from 18 s (bands at 35 k-points) to 59 s (bands at 147 k-points) on 16 vCPUs (Intel Xeon), summing to 4.0 min.", "BoltzTraP2, band interpolation and Boltzmann transport (36 atoms, 10 bands, 339 irreducible k-points): 15 s on 4 vCPUs (Intel Xeon).", "Together these used 64 vCPU-minutes."]}}